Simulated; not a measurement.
{"formula": "SrYAgS3", "space_group": "P2_1/m", "property": "band gap", "method": {"name": "HSE06, without phonons or spin–orbit coupling, but for the values that name the coupling", "program": "dft", "known_error": "In our tests on 80 compounds of Cu or Ag, HSE06 missed the measured gap by 0.35 eV on average, and was usually too narrow."}, "notes": ["Coordinates of k are in the reciprocal axes of the conventional cell."], "caution": "The crystal's structure or ground state is in some doubt; see the notes after the results.", "structure": {"cell": {"a": 8.208, "b": 4.027, "c": 8.9, "beta": 104.22}, "sites": [["Ag", "2e", 0.0955, 0.25, 0.0861], ["Sr", "2e", 0.1981, 0.25, 0.7373], ["Y", "2e", 0.6732, 0.25, 0.6651], ["S", "2e", 0.1042, 0.25, 0.3708], ["S", "2e", 0.5606, 0.25, 0.346], ["S", "2e", 0.7456, 0.25, 0.986]], "relaxed_in": "r²SCAN", "starting_structure": "a calculated one from the Alexandria database"}, "values": {"band_gap_eV": 1.96, "gap_type": "indirect", "valence_top_at": "Γ", "conduction_bottom_at": "zone-boundary point k = (0, 0, 0.5)", "least_direct_gap_eV": 1.99, "least_direct_gap_at": "zone-boundary point k = (0, 0, 0.5)", "band_gap_with_spin_orbit_eV": 1.96}, "ground_state": {"method": "r²SCAN", "program": "dft", "energy_above_hull_meV_per_atom": 22, "band_gap_eV": 1.39, "magnetic_order": "none"}, "notes_on_the_results": {"notes": ["Spin–orbit coupling doesn't change the gap in r²SCAN on this structure, and so is taken not to change HSE06's.", "The remaining notes are on the crystal's structure and ground state.", "Another structure of this formula, one from OQMD in space group C2/m, lies 19 meV per atom below the crystal."]}, "run_times": {"this_property": ["HSE06 single point with band energies (12 atoms, 48 k-points, bands at 2 k-points): 23 s on 16 vCPUs (AMD EPYC).", "r²SCAN+SOC single point with band energies (12 atoms, 36 k-points, with a search for the band edges over many further k-points): 10 s on 16 vCPUs (AMD EPYC).", "Together these used 8.8 vCPU-minutes.", "Of these, the runs added for a study of the band edges with spin–orbit coupling (methods run: r²SCAN+SOC) used 2.7 vCPU-minutes.", "A calculation may also rest on runs that weren't added for it."]}}